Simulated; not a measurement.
{"formula": "BaS", "space_group": "Pm-3m", "property": "refractive index and optical absorption", "method": {"name": "r²SCAN+rVV10 by independent particles, moved to HSE06's gap, without excitons, local fields, phonons or spin–orbit coupling", "program": "dft", "known_error": "In our tests on 54 crystals with direct gaps over 1.2 eV, it missed the refractive index measured below the gap by 3% on average, while Abbe numbers were about a quarter too high, and absorption near the edge was often only half the measured."}, "notes": ["The onsets share the error of HSE06's gap. In our tests on 150 semiconductors to which it gave 1 to 4 eV, HSE06 missed the measured gap by 0.3 eV on average, and was up to about 1 eV too narrow in ionic ones.", "The remaining notes are on the crystal's structure and ground state.", "The gap in r²SCAN+rVV10 is typically 20 to 30% too narrow, by our tests."], "caution": "Some of these results are doubtful; see the notes after them.", "structure": {"cell": {"a": 3.811}, "sites": [["Ba", "1a", 0, 0, 0], ["S", "1b", 0.5, 0.5, 0.5]], "relaxed_in": "r²SCAN+rVV10", "starting_structure": "a calculated one from the Materials Cloud three-dimensional crystals database, as copied in the data set Massive Atomic Diversity"}, "values": {"refractive_index_at_long_wavelengths": 2.34, "electronic_permittivity": 5.45, "refractive_index_at_589_nm": 2.49, "abbe_number": null, "onset_of_direct_absorption_at_1_per_μm_eV": 2.52, "onset_above_band_gap_eV": 0.08, "onset_of_direct_absorption_at_10_per_μm_eV": 3.71, "direct_absorption_at_589_nm_per_μm": 0, "efficiency_of_an_ideal_solar_cell_0.5_μm_thick_by_direct_absorption_percent": 11.6}, "measured": ["Measured on BaS (rock-salt, Fm-3m): electronic permittivity 4.5.", "Measured on BaS (rock-salt, Fm-3m): electronic permittivity 4.64.", "Measured on BaS (B1, rock salt, Fm-3m): refractive index 2.155 (at 589 nm).", "Measured on BaS (Fm-3m): refractive index 2.155 (at 589 nm, 298 K).", "Measured on BaS (Fm-3m): refractive index 2.155 (at 589 nm)."], "ground_state": {"method": "r²SCAN+rVV10", "program": "dft", "energy_above_hull_meV_per_atom": 158, "magnetic_order": "none"}, "notes_on_the_results": {"notes": ["Every transition is moved up by 0.59 eV, which makes the least direct gap 2.51 eV, as in HSE06. The band gap in HSE06 is 2.43 eV, and without phonons nothing is absorbed between the two.", "The transition across r²SCAN+rVV10's least direct gap, at Γ, is allowed: its Kane energy 2|p|²/m is 2.11 eV, as a mean over polarisations. Several states lie at each end, and the Kane energy is summed over those at one end.", "Up to 10 eV, the mean ε₂, smoothed, has peaks of 1.4 at 3.3 eV, 12 at 6.1 eV and 12 at 6.8 eV.", "The index rises by 0.2656 from 656 to 486 nm, for an Abbe number of 5.6, which doesn't count, since the crystal absorbs at or near those wavelengths.", "Sunlight (AM1.5G) offers 7.1 mA/cm² above the band gap of 2.43 eV, of which a film 500 nm thick on a mirror, with no reflection at its front, absorbs 5.9 by direct transitions. With only the radiative loss of a perfect absorber with that gap, a film's efficiency would be 11.6%.", "The remaining notes are on the crystal's structure and ground state.", "The crystal lies 158 meV per atom above another structure of this formula, a measured one (COD 9008600) in space group Fm-3m."]}, "run_times": {"this_property": ["HSE06 single point (2 atoms, 256 k-points): 4 s on 16 vCPUs (Intel Xeon).", "r²SCAN+rVV10 single point with independent-particle optics, 2 runs (2 atoms, 500 k-points): 3 s (1 k-point for the optics, 10 empty bands) and 12 s (16 empty bands) on 4 vCPUs (AMD EPYC).", "Together these used 2.1 vCPU-minutes."]}}